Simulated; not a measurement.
{"formula": "CaAg2F8", "space_group": "C2/c", "property": "spin–orbit splittings at the band edges", "method": {"name": "r²SCAN with spin–orbit coupling", "program": "dft", "known_error": "In our tests on 11 semiconductors with no atom heavier than tellurium, r²SCAN's split-off energies were typically 5% under the measured ones (in Carrier and Wei, arXiv:cond-mat/0403409), while its gaps are usually too narrow, and its spin splittings have had only one test against measurement (Sakano et al., arXiv:1205.3005)."}, "notes": ["The bands, and so the gap, were made self-consistent with spin–orbit coupling, with no atom moved.", "The crystal has an inversion, which with time reversal keeps every level twofold, so no band's spins are split.", "Coordinates of k are in the reciprocal axes of the conventional cell.", "The remaining notes are on the crystal's structure and ground state.", "In our tests on oxides and fluorides of Cu or Ag that is beyond divalent, the gap in r²SCAN was typically 45 to 65% narrower than HSE06's, which may itself be too wide."], "caution": "The crystal's structure or ground state is in some doubt; see the notes after the results.", "structure": {"cell": {"a": 6.049, "b": 11.323, "c": 10.384, "beta": 96.39}, "sites": [["Ag", "8f", 0.1796, 0.1095, 0.0771], ["Ca", "4e", 0, 0.8501, 0.25], ["F", "8f", 0.1652, 0.0216, 0.9168], ["F", "8f", 0.032, 0.2327, 0.9687], ["F", "8f", 0.2737, 0.2943, 0.7685], ["F", "8f", 0.281, 0.0281, 0.6745]], "relaxed_in": "r²SCAN", "starting_structure": "a calculated one from the Alexandria database"}, "values": {"r²SCAN_gap_without_the_coupling_eV": 1.87, "r²SCAN_gap_with_the_coupling_eV": 1.85, "valence_top_at": "Γ", "conduction_bottom_at": "zone-boundary point k = (0, 1, 0)", "valence_spin_splitting_meV": 0, "valence_spin_splitting_coefficient_α_eV_Å": 0, "conduction_spin_splitting_meV": 0, "conduction_spin_splitting_coefficient_α_eV_Å": 0}, "ground_state": {"method": "r²SCAN", "program": "dft", "energy_above_hull_meV_per_atom": 55, "magnetic_order": "none"}, "notes_on_the_results": {"notes": ["Without the coupling, neither edge is a threefold level that lies clear of the other bands, so no split-off energy is given.", "The remaining notes are on the crystal's structure and ground state.", "The crystal's relaxation moved far from the starting structure.", "The crystal lies 55 meV per atom above another structure of this formula, one built by analogy with a form of HgAu₂F₈, in space group P4/mcc."]}, "run_times": {"this_property": ["r²SCAN+SOC single point with band energies (22 atoms, 30 k-points, with a search for the band edges over many further k-points): 16 s on 16 vCPUs (AMD EPYC)."]}}